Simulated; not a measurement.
{"formula": "BaCa2Pt2", "space_group": "I4/mmm", "property": "plasma frequency and Fermi velocity", "method": {"name": "r²SCAN", "program": "The DFT code and BoltzTraP2 26.3.1", "known_error": "In our tests on 28 metals, its plasma frequencies missed the measured ones by 13% in the median and were mostly too high, most of all in the magnets Fe and FeSn, at 1.7 and 2.6 times the measured."}, "notes": ["BoltzTraP2 interpolated the bands from 851 irreducible k-points. The sums over the Fermi surface are at 300 K, without spin–orbit coupling. The plasma frequency is Drude's, unscreened. All electrons are taken to have one mean free path λ, which isn't calculated. Correlations that make electrons heavier are left out."], "structure": {"cell": {"a": 4.705, "c": 12.598}, "sites": [["Ba", "2a", 0, 0, 0], ["Ca", "4d", 0, 0.5, 0.25], ["Pt", "4e", 0, 0, 0.3939]], "relaxed_in": "r²SCAN", "starting_structure": "a calculated one from the Open Quantum Materials Database"}, "values": {"plasma_frequency_eV": 2.56, "rms_fermi_velocity_1e5_m_per_s": 3.42, "resistivity_times_mean_free_path_1e-16_ohm_m2": 29.7, "lowest_plasma_frequency_eV": 2.36, "highest_plasma_frequency_eV": 2.93, "resistivity_times_mean_free_path_along_best_axis_1e-16_ohm_m2": 23.4, "resistivity_times_mean_free_path_along_worst_axis_1e-16_ohm_m2": 34.3}, "ground_state": {"method": "r²SCAN", "program": "dft", "energy_above_hull_meV_per_atom": 63, "magnetic_order": "none"}, "notes_on_the_results": {"notes": ["The plasma frequency is 2.36 eV in the ab plane and 2.93 along c, with a root mean square of 2.56. On their own k-mesh, these sums have 0.60 states per eV and atom at the Fermi level.", "The resistivity times λ is 34.3 × 10⁻¹⁶ Ω m² in the ab plane and 23.4 along c, with a harmonic mean of 29.7."]}, "run_times": {"this_property": ["r²SCAN single point with band energies, 2 runs (5 atoms, 400 k-points): 17 s (bands at 153 k-points) and 20 s (bands at 60 k-points) on 4 vCPUs (Intel Xeon).", "r²SCAN single point with band energies, 5 runs (5 atoms, 400 k-points): from 6 s (bands at 338 k-points) to 21 s (bands at 320 k-points) on 16 vCPUs, summing to 53 s.", "BoltzTraP2, band interpolation and Boltzmann transport, 4 runs (5 atoms): from 3 s (2 bands, 60 irreducible k-points) to 7 s (3 bands, 851 irreducible k-points) on 4 vCPUs (Intel Xeon), summing to 20 s.", "Together these used 18 vCPU-minutes."]}}